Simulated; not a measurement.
{"molecule": "PMe2Ph", "what": "The cross section and rate for the ionisation of dimethyl(phenyl)phosphine by electrons, with its polarisability, in the gas", "formula": "C8H11P", "ligands": {"Me": "methyl", "Ph": "phenyl"}, "about": "Each species is calculated as one molecule in vacuum, in its lowest form found. Molecules are chosen to fill series, and some have never been made.", "series": ["The ions of MMe2Ph, in the gas", "The ions of PPhX2, in the gas", "The ions of PMe2X, in the gas"], "method": {"structure": "The lowest form found of the neutral, a singlet, from starts that the learned potential OrbMol-v2 proposed. It was relaxed in ωB97X-D3(BJ), in PySCF.", "cross_section": "The binary-encounter-Bethe (BEB) model of Kim and Rudd (Phys. Rev. A 50, 3954), a formula with no fitted constant, on the binding and kinetic energies of Hartree–Fock orbitals from PySCF 2.15.1. Those are in def2-TZVP. The level with the largest share (91%) of the orbital that ωB97X-D3(BJ)'s ion lacks is moved to ωB97M-V's vertical ionisation energy, as is any that lies above that, and the others keep Hartree–Fock's energies, which are often too deep. The rates depend strongly on those levels, so they're rougher than the peak. It's the total over all the ions that a collision gives, but leaves out excitation followed by autoionisation. Orbitals of like energies are listed together. Atoms beyond Ne have that basis uncontracted, and SBKJC core potentials, after Huo and Kim (Chem. Phys. Lett. 319, 576). Ionisation from those cores is left out.", "on_G₀W₀'s_levels": "The same sum, on ωB97X-D3(BJ)'s orbitals in that basis, with their binding energies from PySCF's G₀W₀ (density-fitted, by analytic continuation), and with no level moved. Each estimates a band of the photoelectron spectrum, without spin–orbit coupling, though beyond about 20 eV a real band often breaks up into satellites. Levels that DFT puts deeper than 40 eV only keep DFT's energies, and are marked so. A level's make-up is Löwdin's, in the free atoms' orbitals.", "dipole_and_polarisability": "ωB97M-V without its VV10 term, in PySCF, with all electrons in x2c-TZVPPall and diffuse functions. The polarisability is the electronic part alone, from the dipole in small static fields."}, "checks_against_measurements": ["On 13 measured peak cross sections of main-group molecules (etchants, CO2 and halides of Si, Ga, Ge and Sn), BEB on Hartree–Fock's levels is off by a mean of 1.54 Å² (20.6%), and it misses the limits that were set beforehand (20% in values, 50% in their differences, and 85% of those with the right sign). Its mean signed error is -9.8%, and its largest is 3.71 Å². Its differences between related molecules are 38% off, and 10 of the 11 that are clearly not zero have the right sign. On those 13, BEB on G₀W₀'s levels is off by 22.7%, and misses the limits too. On 7 more (alcohols, oxides of nitrogen and C2H2), which are too few to judge, the two are off by 12.5% and 20.6%, or 16.1% and 19.5% with a rough value for SiMe4.", "The rates, and the cross sections away from the peak, aren't checked.", "On 240 measured photoelectron bands up to 20 eV, of 50 small closed-shell molecules with no metal (matched in order), G₀W₀ is off by a mean of 0.24 eV (1.6%) and at most 1.0 eV, which passes the limit of 3% that was set beforehand. On 58 measured first bands of closed shells, many with heavy atoms, G₀W₀ is off by a mean of 0.15 eV (1.3%) and at most 0.5 eV, which passes the limit of 3% that was set beforehand. Radicals' aren't checked.", "On 16 measured polarisabilities (of hydrides, halides, three metallocenes and OsO4), ωB97M-V is off by a mean of 0.31 Å³ (3.6%), which passes the limit of 6% that was set beforehand, as do its trends. It had no case like this one, so this counts as unchecked."], "vertical_ionisation_energy_eV": {"ωB97M-V": 8.14, "PBE0-D3(BJ)": 7.91, "r²SCAN-D4": 7.81, "B2GP-PLYP-D3(BJ)": 8.06, "CCSD(T)": 8.21}, "Hartree–Fock_orbitals_[binding_eV,kinetic_eV,electrons]": [[8.4, 24.9, 2, "moved to the ionisation energy"], [9.2, 27.9, 2], [9.9, 24.2, 2], [12.4, 34.5, 2], [12.6, 29.4, 2], [13.5, 36.2, 2], [13.7, 24.8, 2], [14.5, 32.6, 2], [15.0, 26.9, 4], [15.9, 27.3, 4], [16.2, 27.1, 2], [16.9, 33.0, 2], [17.0, 38.0, 2], [18.7, 26.8, 2], [20.1, 25.5, 2], [22.5, 37.6, 4], [25.4, 33.6, 2], [26.8, 35.1, 2], [27.6, 42.0, 2], [28.2, 33.4, 2], [31.3, 38.6, 2], [305.7, 435.9, 16]], "BEB_cross_section_Å²": {"10 eV": 0.635, "12 eV": 1.8, "15 eV": 3.88, "20 eV": 8.46, "30 eV": 15.3, "50 eV": 20.8, "70 eV": 21.9, "100 eV": 21.1, "200 eV": 16.5, "500 eV": 9.54, "1000 eV": 5.75}, "its_peak": {"eV": 71, "Å²": 21.9}, "BEB_rate_coefficient_for_Maxwellian_electrons_m³_per_s": {"kT = 2 eV": {"value": 9.2e-16, "with_the_methods'_highest_and_lowest_ionisation_energies": [9e-16, 1e-15]}, "kT = 3 eV": {"value": 5.9e-15, "with_the_methods'_highest_and_lowest_ionisation_energies": [5.9e-15, 6.4e-15]}, "kT = 5 eV": {"value": 3.3e-14, "with_the_methods'_highest_and_lowest_ionisation_energies": [3.3e-14, 3.5e-14]}, "kT = 10 eV": {"value": 1.6e-13, "with_the_methods'_highest_and_lowest_ionisation_energies": [1.6e-13, 1.6e-13]}}, "on_G₀W₀'s_levels": {"G₀W₀_levels_[binding_eV,kinetic_eV,electrons,make-up]": [[8.3, 24.6, 2, "47% P 3p, 36% C 2p"], [9.2, 30.0, 2, "98% C 2p"], [9.6, 27.9, 2, "73% C 2p"], [11.3, 35.4, 2, "66% C 2p"], [11.7, 31.3, 2, "64% C 2p"], [12.3, 35.6, 2, "66% C 2p, 28% H 1s"], [12.8, 29.7, 2, "80% C 2p"], [13.1, 30.2, 2, "74% C 2p, 20% H 1s"], [14.0, 27.5, 4, "62% C 2p, 32% H 1s"], [14.5, 31.8, 2, "70% C 2p, 26% H 1s"], [14.9, 25.7, 4, "62% C 2p, 28% H 1s"], [15.2, 35.7, 4, "68% C 2p"], [16.9, 27.0, 2, "54% C 2p, 25% H 1s"], [17.9, 26.8, 2, "53% C 2p"], [19.7, 37.8, 4, "48% C 2p, 30% C 2s"], [22.4, 34.5, 2, "52% C 2s, 36% H 1s"], [23.1, 37.9, 2, "54% C 2s"], [23.5, 42.7, 2, "59% C 2s, 27% C 2p"], [24.1, 31.3, 2, "48% C 2s"], [26.3, 39.1, 2, "72% C 2s"], [279.7, 435.4, 16, "99% C 1s", "DFT's"]], "BEB_cross_section_Å²": {"10 eV": 0.625, "12 eV": 1.85, "15 eV": 4.53, "20 eV": 10.0, "30 eV": 17.8, "50 eV": 23.7, "70 eV": 24.6, "100 eV": 23.5, "200 eV": 18.2, "500 eV": 10.5, "1000 eV": 6.31}, "its_peak": {"eV": 68, "Å²": 24.6}, "BEB_rate_coefficient_for_Maxwellian_electrons_m³_per_s": {"kT = 2 eV": 9.8e-16, "kT = 3 eV": 6.7e-15, "kT = 5 eV": 3.8e-14, "kT = 10 eV": 1.8e-13}, "agreement": "Its first level, at 8.28 eV, is 2% above ωB97M-V's vertical ionisation energy. Its peak is 12% above that on Hartree–Fock's levels, and its rate at kT = 3 eV is 12% above theirs."}, "in_ωB97M-V": {"dipole_moment_D": 1.19, "mean_polarisability_Å³": 18.5}, "atoms_in_ωB97X-D3(BJ)_Å": "P 0.000 0.000 0.000; C 0.505 -0.683 1.635; H 1.146 0.048 2.151; H -0.364 -0.918 2.268; H 1.092 -1.600 1.483; C -1.136 1.323 0.570; H -0.528 2.115 1.032; H -1.872 0.969 1.308; H -1.664 1.768 -0.287; C -2.554 -1.189 -0.546; C -3.363 -2.245 -0.975; C -2.791 -3.451 -1.380; C -1.400 -3.594 -1.362; C -0.596 -2.535 -0.946; C -1.160 -1.321 -0.521; H -3.026 -0.256 -0.231; H -4.449 -2.123 -0.991; H -3.425 -4.277 -1.714; H -0.941 -4.533 -1.684; H 0.494 -2.648 -0.956", "run_times": ["ωB97X-D3(BJ) relaxations of a neutral species, with its vibrations, and its single points in four functionals and with spin–orbit coupling, and its ions at that structure, its Hartree–Fock orbitals and its dipole in small fields, in PySCF (20 atoms): 491 s on 8 vCPUs (AMD EPYC).", "ωB97X-D3(BJ) single points of a neutral and its cation, with the neutral's Hartree–Fock orbitals and G0W0 levels, in PySCF (20 atoms): 491 s on 8 vCPUs (AMD EPYC)."]}